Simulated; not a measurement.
{"formula": "Ba2LaS3", "space_group": "P-3m1", "property": "optical response and colour of a metal", "method": {"name": "r²SCAN+rVV10", "program": "dft", "known_error": "In our tests on 21 metals, its reflectance near 633 nm missed the measured one by 4 percentage points in the median, but by 19 to 28 in copper, TiN and AuAl₂, and in an earlier test by 38 in VN."}, "notes": ["The spectrum is that of independent particles, without local fields or spin–orbit coupling. The free electrons' damping isn't calculated, but taken as 0.1 eV. The transitions between bands are smeared by 0.1 eV, and their lifetimes, which would smooth peaks and dips, are left out.", "A reflectance is a flat surface's at normal incidence, and the colour is that of its mirror reflection in daylight. They and ε are means over polarisations. The film is free-standing and has that mean ε, and the sunlight is AM1.5G. The sphere is far smaller than the wavelength, and a value for a range is a mean over photon energy. The dip is the lowest clear local minimum from 390 to 750 nm, and its place is only rough.", "r²SCAN+rVV10 misplaces the f levels of La, so the transitions from or to them are unreliable.", "The lowest plasmon is taken as the first energy at which ε₁ rises through zero with an ε₂ under 2, or under 5 if that zero is sharp. The strongest peak of energy loss can lie far higher."], "values": {"unscreened_plasma_energy_of_free_electrons_eV": 2.83, "least_unscreened_plasma_energy_over_polarisations_eV": 1.54, "polarisation_of_plasmon_and_onset": "across c", "lowest_plasmon_eV": 1.45, "interband_onset_eV": 0.39, "width_of_clear_window_above_plasmon_eV": 0.21, "reflectance_percent": {"450 nm": 11, "550 nm": 5, "633 nm": 10, "650 nm": 11}, "permittivity_at_633_nm": {"ε1": 1.8, "ε2": 2.0}, "dip_in_reflectance": {"wavelength_nm": 540, "reflectance_percent": 5}, "interband_ε2": {"0.5 eV": 25, "0.75 eV": 9.7, "1 eV": 2.8, "1.25 eV": 1.2, "1.5 eV": 0.67, "2 eV": 1.8, "3 eV": 0.35, "5 eV": 3.9}, "colour_CIELAB": {"L*": 31, "a*": 16, "b*": -13, "C*": 21}, "sunlight_absorbed_by_an_opaque_piece_percent": 69, "daylight_through_a_10_nm_film_percent": 89, "width_of_hyperbolic_range_eV": 0.17, "absorption_of_a_small_sphere_in_water_um2_per_um3": {"400 to 700 nm": 5.5, "700 to 1350 nm": 25}, "mean_interband_ε2_from_800_to_2500_nm": 7.4}, "structure": {"cell": {"a": 4.338, "c": 10.894}, "sites": [["Ba", "2d", "1/3", "2/3", 0.3277], ["La", "1a", 0, 0, 0], ["S", "1b", 0, 0, 0.5], ["S", "2d", "1/3", "2/3", 0.8532]], "relaxed_in": "r²SCAN+rVV10", "starting_structure": "a calculated one from the Open Quantum Materials Database"}, "ground_state": {"method": "r²SCAN+rVV10", "program": "dft", "energy_above_hull_meV_per_atom": 29, "magnetic_order": "none"}, "notes_on_the_results": {"notes": ["The free electrons' plasma energy is 2.83 eV (3.3 across c and 1.5 along c). The plasmon is given for light polarised across c, where the crystal conducts best. With the transitions between bands, the lowest plasmon lies at 1.45 eV, where that polarisation's ε₁ rises through zero and ε₂, with the free electrons' part, is 0.88. By axis, the lowest plasmons are: 1.45 eV across c and 1.56 eV (a zero at 0.24 eV is too damped) along c.", "Up to 8 eV, the mean ε₂ of the transitions between bands has local peaks of 32 at 0.6 eV and 2.0 at 1.9 eV. For light polarised across c, the ε₂ of the transitions between bands first reaches 1 at 0.39 eV. It stays under 1 from the plasmon up to 1.67 eV, which is a clear window of 0.21 eV.", "Between 0.5 and 5 eV, a small sphere of it in water absorbs with its most prominent peak at 1.18 eV, where its cross-section for each volume is 67 μm² per μm³ and ε is −3.3 + 1.4i for the polarisation that absorbs most. The sphere's plasmon needs ε₁ near −3.5 and a small ε₂.", "From 0.3 eV, the lowest energy that is looked at, to 0.47 eV the crystal is hyperbolic: ε₁ is negative for one polarisation and positive for another, and in both larger in size than ε₂. The loss matters least at 0.37 eV, where ε is −63 + 21i across c and 36 + 10i along c. Its upper end is set by the positive ε₁, and just beyond it ε is 52 + 54i along c."]}, "run_times": {"this_property": ["r²SCAN+rVV10 single point with independent-particle optics (6 atoms, 400 k-points, 96 bands, k·p interpolation between the k-points): 51 s on 4 vCPUs (AMD EPYC)."]}}